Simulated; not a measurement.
{"formula": "LaRuGe3", "space_group": "I4mm", "property": "electric field gradients and quadrupole couplings", "method": {"name": "r²SCAN", "program": "dft", "known_error": "In our tests on 74 crystals, 83 quadrupole couplings of various elements lay typically 10% from the measured ones, and within 25% four times in five, though small ones can be far off."}, "notes": ["The gradients are for atoms at rest. Vzz is the tensor's principal value of largest size. A coupling is the size of eQVzz/h, for the isotope's tabulated quadrupole moment Q (Stone, IAEA, INDC(NDS)-0833, 2021). A site's number counts its element's sites in the structure's order."], "caution": "Some of these results are doubtful; see the notes after them.", "structure": {"cell": {"a": 4.431, "c": 10.153}, "sites": [["La", "2a", 0, 0, 0], ["Ru", "2a", 0, 0, 0.3395], ["Ge", "2a", 0, 0, 0.5731], ["Ge", "4b", 0, 0.5, 0.2393]], "relaxed_in": "r²SCAN", "starting_structure": "a calculated one from the Materials Project"}, "values": {"sites": {"La": {"Vzz_1e21_V_per_m2": 0.93, "asymmetry": 0.0, "Vzz_axis": "along c (towards a neighbouring Ru)", "isotope": "139La", "quadrupole_coupling_size_MHz": 4.65, "highest_NQR_line_MHz": 0.995}, "Ru": {"Vzz_1e21_V_per_m2": -1.46, "asymmetry": 0.0, "isotope": "101Ru", "quadrupole_coupling_size_MHz": 16.3, "highest_NQR_line_MHz": 4.88}, "Ge1": {"Vzz_1e21_V_per_m2": -9.75, "asymmetry": 0.0, "isotope": "73Ge", "quadrupole_coupling_size_MHz": 46.2, "highest_NQR_line_MHz": 7.7}, "Ge2": {"Vzz_1e21_V_per_m2": 18.9, "asymmetry": 0.3, "isotope": "73Ge", "quadrupole_coupling_size_MHz": 89.5, "highest_NQR_line_MHz": 14.8}}}, "ground_state": {"method": "r²SCAN", "program": "dft", "energy_above_hull_meV_per_atom": 0, "magnetic_order": "none"}, "notes_on_the_results": {"notes": ["At Ru, Ge1 and Ge2, a coarser mesh of k-points may change the gradient by up to a quarter, or by 0.04 × 10²¹ V/m² where it is small.", "The remaining notes are on the crystal's structure and ground state.", "Learned potentials relaxed some other structures of this formula and put them higher, and DFT didn't calculate them, so one may still be lower."]}, "run_times": {"this_property": ["r²SCAN single point with electric field gradients, 2 runs (5 atoms): 14 s (2,025 k-points) and 59 s (4,000 k-points) on 4 vCPUs."]}}